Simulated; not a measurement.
{"series": "Loss of a proton from Pb(II) with 1 × catecholate, at a net charge of q", "what_changes": "the net charge q, by protons", "about": "These values are gathered from the members' own records, and the series may have further members that aren't given here. A pair of members is compared in the methods that have both. The methods disagree on it if two put it in opposite orders, each by more than any stated margin, and it's otherwise too close to tell if one is within that margin. Signs are counted likewise. A percentage is null where the mean size is within the margin. Agreement between methods doesn't show that they're right.", "quantities": [{"quantity": "pKa, with 12 outer waters", "methods_and_checks": ["Single points in def2-TZVPD and SMD water, with any CCSD(T) in a local approximation (DLPNO) and near its basis limit, on B3LYP-D4's structures and vibrations of the lowest forms that a learned potential proposed, at 25 °C. Any CCSD(T) has ωB97M-V's outer waters. All methods share their arrangements, which scatter by about 6 kJ/mol a solute, so small differences between members may be chance. Against 183 pKa values of complexes and oxoacids that were measured, or follow from measured constants, ωB97M-V's values with 12 outer waters were 1.6 powers of ten off on average (26% of their mean size), with a mean error of −0.3. The other methods' average misses were: PBE0-D3(BJ) 2.2, r²SCAN-D4 2.6, CCSD(T) 2.1 (on 81). Between like-charged cases that differ only in the ion or the ligand, the 1548 changes were off by 55% of their measured mean size, and 90% of the 1221 of a power of ten or more had the right sign. Within one oxidation state, the 563 changes were off by 80% of their measured mean size, and 85% of the 362 of a power of ten or more had the right sign. The check of ωB97M-V, whose marks were 2 powers of ten, 50% and 85%, was missed. "], "members": [{"member": "q = +1", "note": "[Pb(C₆H₅O₂)(H₂O)₂]⁺ ⇌ [Pb(C₆H₄O₂)(H₂O)₂] + H⁺.", "ωB97M-V": 3.9, "PBE0-D3(BJ)": 2.5, "r²SCAN-D4": 2.0, "CCSD(T)": 3.1}, {"member": "q = 0", "note": "[Pb(C₆H₄O₂)(H₂O)₂] ⇌ [Pb(C₆H₄O₂)(OH)]⁻ + H₂O + H⁺.", "ωB97M-V": 10.4, "PBE0-D3(BJ)": 9.0, "r²SCAN-D4": 8.4, "CCSD(T)": 10.6}], "agreement": {"margin": 0.5, "all methods": {"on_each_member's_sign": {"agree": 2, "disagree": 0}, "on_each_pair's_order": {"agree": 1, "disagree": 0}}, "PBE0-D3(BJ) against ωB97M-V": {"on_each_member's_sign": {"agree": 2, "disagree": 0}, "on_each_pair's_order": {"agree": 1, "disagree": 0}, "mean_difference": -1.4, "mean_absolute_difference_as_percent_of_the_mean_size": 19.6, "mean_absolute_difference_in_changes_between_members_as_percent_of_their_mean_size": 0.0}, "r²SCAN-D4 against ωB97M-V": {"on_each_member's_sign": {"agree": 2, "disagree": 0}, "on_each_pair's_order": {"agree": 1, "disagree": 0}, "mean_difference": -1.95, "mean_absolute_difference_as_percent_of_the_mean_size": 27.3, "mean_absolute_difference_in_changes_between_members_as_percent_of_their_mean_size": 1.5}, "CCSD(T) against ωB97M-V": {"on_each_member's_sign": {"agree": 2, "disagree": 0}, "on_each_pair's_order": {"agree": 1, "disagree": 0}, "mean_difference": -0.3, "mean_absolute_difference_as_percent_of_the_mean_size": 7.0, "mean_absolute_difference_in_changes_between_members_as_percent_of_their_mean_size": 15.4}}}, {"quantity": "pKa, with no outer waters", "methods_and_checks": ["Single points in def2-TZVPD and SMD water, with any CCSD(T) in a local approximation (DLPNO) and near its basis limit, on B3LYP-D4's structures and vibrations of the lowest forms that a learned potential proposed, at 25 °C. Each species' form was chosen by ωB97M-V, allowing for outer waters, and so needn't be its lowest without them, or in another method. Against 184 pKa values of complexes and oxoacids that were measured, or follow from measured constants, ωB97M-V's values with no outer waters were 3.7 powers of ten off on average (61% of their mean size), with a mean error of −1.6. The other methods' average misses were: PBE0-D3(BJ) 3.7, r²SCAN-D4 3.6, LC-ωPBE-D3(BJ) 3.8, CCSD(T) 4.3 (on 98). Between like-charged cases that differ only in the ion or the ligand, the 1583 changes were off by 91% of their measured mean size, and 87% of the 1256 of a power of ten or more had the right sign. Within one oxidation state, the 564 changes were off by 118% of their measured mean size, and 85% of the 363 of a power of ten or more had the right sign. The check of ωB97M-V, whose marks were 2 powers of ten, 50% and 85%, was missed. "], "members": [{"member": "q = +1", "note": "[Pb(C₆H₅O₂)(H₂O)₂]⁺ ⇌ [Pb(C₆H₄O₂)(H₂O)₂] + H⁺.", "ωB97M-V": 3.0, "PBE0-D3(BJ)": 4.9, "r²SCAN-D4": 3.1, "LC-ωPBE-D3(BJ)": 5.6, "CCSD(T)": 3.9}, {"member": "q = 0", "note": "[Pb(C₆H₄O₂)(H₂O)₂] ⇌ [Pb(C₆H₄O₂)(OH)]⁻ + H₂O + H⁺.", "ωB97M-V": 9.9, "PBE0-D3(BJ)": 12.2, "r²SCAN-D4": 10.9, "LC-ωPBE-D3(BJ)": 12.3, "CCSD(T)": 11.7}], "agreement": {"margin": 0.5, "all methods": {"on_each_member's_sign": {"agree": 2, "disagree": 0}, "on_each_pair's_order": {"agree": 1, "disagree": 0}}, "PBE0-D3(BJ) against ωB97M-V": {"on_each_member's_sign": {"agree": 2, "disagree": 0}, "on_each_pair's_order": {"agree": 1, "disagree": 0}, "mean_difference": 2.1, "mean_absolute_difference_as_percent_of_the_mean_size": 32.6, "mean_absolute_difference_in_changes_between_members_as_percent_of_their_mean_size": 5.8}, "r²SCAN-D4 against ωB97M-V": {"on_each_member's_sign": {"agree": 2, "disagree": 0}, "on_each_pair's_order": {"agree": 1, "disagree": 0}, "mean_difference": 0.55, "mean_absolute_difference_as_percent_of_the_mean_size": 8.5, "mean_absolute_difference_in_changes_between_members_as_percent_of_their_mean_size": 13.0}, "LC-ωPBE-D3(BJ) against ωB97M-V": {"on_each_member's_sign": {"agree": 2, "disagree": 0}, "on_each_pair's_order": {"agree": 1, "disagree": 0}, "mean_difference": 2.5, "mean_absolute_difference_as_percent_of_the_mean_size": 38.8, "mean_absolute_difference_in_changes_between_members_as_percent_of_their_mean_size": 2.9}, "CCSD(T) against ωB97M-V": {"on_each_member's_sign": {"agree": 2, "disagree": 0}, "on_each_pair's_order": {"agree": 1, "disagree": 0}, "mean_difference": 1.35, "mean_absolute_difference_as_percent_of_the_mean_size": 20.9, "mean_absolute_difference_in_changes_between_members_as_percent_of_their_mean_size": 13.0}}}]}